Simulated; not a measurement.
{"formula": "Hf2AlGe", "space_group": "P2_1/m", "property": "relaxed structure and formation energy", "method": {"name": "r²SCAN", "program": "dft", "known_error": "On alloys and other crystals with few anions or none in our tests, it missed measured formation enthalpies by 0.05 eV per atom and volumes by 1.5% on average. Its competing phases and elements may have used any of our builds. Put on one zero, their energies agreed within 0.13 meV per atom in nine of ten, but about one magnetic run in fifty ended in another state."}, "notes": ["A learned potential took the relaxation's first steps, and DFT finished it. No distortion of lower symmetry was looked for, except any that an order of spins or orbitals brings, so the crystal may be unstable against one.", "The values with spin–orbit coupling rest on a further run, with no atom moved. All the others leave it out.", "The hull is built from a list of measured and predicted phases of these elements, in the same method. Most of those were relaxed by a learned potential and then loosely by DFT, which in a few left the potential's cell as it was.", "In our tests the cohesive energies of 22 transition metals missed by 0.4 eV per atom on average, and a compound carries its elements' errors in proportion.", "The states at the Fermi level are averaged over about 0.1 eV.", "A label such as Hf1 counts that element's sites, in the structure's order.", "The formation energy is relative to hcp Hf, fcc Al and diamond Ge.", "Our list of phases has no other structure of this formula, so none was compared."], "values": {"formation_energy_eV_per_atom": -0.613, "energy_above_hull_meV_per_atom": 53, "cohesive_energy_eV_per_atom": 5.66, "band_gap_eV": 0.0, "states_at_fermi_level_per_eV_per_atom": 0.44, "unenhanced_sommerfeld_coefficient_mJ_per_K2_per_mol_of_atoms": 1.03, "density_g_per_cm3": 10.26, "volume_Å3_per_atom": 18.48, "magnetic_order": "none", "formation_energy_with_spin_orbit_eV_per_atom": -0.614, "band_gap_with_spin_orbit_eV": 0.0, "states_at_fermi_level_with_spin_orbit_per_eV_per_atom": 0.45, "dimensions_of_bonding": 3, "is_polar": false, "nearest_neighbours_Å": {"Al–Ge": 2.52, "Hf–Al": 2.76, "Hf–Ge": 2.76}, "neighbours": {"Hf1": "4 Al (1 at 2.76, 2 at 2.80 and 1 at 2.98 Å), 3 Ge (2 at 2.77 and 1 at 3.00 Å) and 6 Hf (2 at 3.44, 2 at 3.47 and 2 at 3.49 Å)", "Hf2": "4 Ge (3 at 2.76 and 1 at 3.00 Å), 3 Al (2 at 2.79 and 1 at 2.99 Å) and 6 Hf (2 at 3.38, 2 at 3.44 and 2 at 3.52 Å)", "Al": "2 Ge at 2.52 Å and 7 Hf at 2.76 to 2.99 Å", "Ge": "2 Al at 2.52 Å and 7 Hf (3 at 2.76, 2 at 2.77 and 2 at 3.00 Å)"}, "shortest_distances_of_other_pairs_Å": {"Al–Al": 3.8, "Ge–Ge": 3.8}, "lowest_mixture_of_other_formulas": [{"formula": "Hf3Ge2", "space_group": "P4/mbm", "share_of_atoms": 0.625, "formation_energy_eV_per_atom": -0.759, "structure_is_from": "the Materials Project"}, {"formula": "HfAl2", "space_group": "P6_3/mmc", "share_of_atoms": 0.375, "formation_energy_eV_per_atom": -0.512, "structure_is_from": "the Materials Project"}], "energy_above_that_mixture_meV_per_atom": 53}, "structure": {"cell": {"a": 5.403, "b": 3.802, "c": 7.675, "beta": 110.35}, "sites": [["Hf", "2e", 0.2112, 0.25, 0.4242], ["Hf", "2e", 0.7236, 0.25, 0.9302], ["Al", "2e", 0.6237, 0.25, 0.2899], ["Ge", "2e", 0.1321, 0.25, 0.7927]], "relaxed_in": "r²SCAN", "before_relaxation": {"source": "a calculated one from the Alexandria database", "space_group": "P2_1/m", "cell": {"a": 5.427, "b": 3.834, "c": 7.694, "beta": 110.39}, "sites": [["Hf", "2e", 0.2094, 0.25, 0.4239], ["Hf", "2e", 0.7232, 0.25, 0.93], ["Al", "2e", 0.6219, 0.25, 0.2908], ["Ge", "2e", 0.1324, 0.25, 0.793]]}}, "notes_on_the_results": {"notes": ["No lower state came from starting with parallel spins."]}, "run_times": {"relaxation_and_ground_state": ["The learned potential PET-MAD, first guess at the structure, which DFT may not use (8 atoms): 15 s on 4 vCPUs (AMD EPYC).", "r²SCAN single point, 4 runs (8 atoms): from 15 s (240 k-points, light settings) to 28 s (240 k-points, spin-polarised, light settings) on 4 vCPUs (AMD EPYC), summing to 84 s.", "r²SCAN single point (8 atoms, 630 k-points): 11 s on 16 vCPUs (AMD EPYC).", "r²SCAN relaxation (8 atoms, 270 k-points, 7 steps): 18 s on 16 vCPUs (AMD EPYC).", "r²SCAN single point with band energies (8 atoms, 288 k-points, bands at 420 k-points): 15 s on 16 vCPUs (AMD EPYC).", "r²SCAN single point with density of states (8 atoms, 150 k-points, 1,200-point k-mesh for the density of states): 16 s on 16 vCPUs (AMD EPYC).", "r²SCAN+SOC single point with density of states (8 atoms, 150 k-points, 1,200-point k-mesh for the density of states): 38 s on 16 vCPUs (AMD EPYC).", "Together these used 33 vCPU-minutes."]}}